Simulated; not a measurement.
{"material": "amorphous SiO₂/largely crystalline HfO₂ with an oxide layer of 50% Ce and 50% Yb, at 3.6×10¹⁴ cations/cm²", "family": "thinner and thicker dipole layers between amorphous silica and largely crystalline hafnia", "design": {"dopant": "Ce", "codopant": "Yb", "share": 50, "cations": 4}, "added_cations_1e14_per_cm2": {"Ce": 1.81, "Yb": 1.81}, "method": "Learned potentials made this structure. NEP89 quenched the two films, and PET-MAD relaxed them, and then, with every mass set to 25 u, melted the middle of the stack at 5000 K, held it at 3200 K for 4.5 ps, cooled it to 1400 K in 9 ps and then to 100 K, and relaxed it. r²SCAN in VASP at 420 eV (PAW, Γ point, dipole correction) then relaxed it for up to 12 steps, towards 0.12 eV/Å. Atoms tagged 0 stayed where the potentials put them, and those tagged 2 moved as one body. A threshold shift is the vacuum step of a blank, which is the same stack with a layer of HfO₂, less this stack's. The learned potential is poor for open 4f shells, so it melted Lu in place of Yb, and only the DFT relaxation tells the two apart. There Yb is trivalent, with its 4f electrons held in the core, so their levels are left out of the gap. Our DFT code has no PAW file of Eu, Gd or Yb with 4f in the core, so VASP calculated these cells. The undoped ones are our DFT code's. The blank's layer has as many cations as this one. What HSE06 adds to the blank is taken from a blank with eight. No cell was tested for whether bonds still join the silica to the hafnia.", "check_against_measurements": "At this dose the method failed its check. With La, Al and Y, mean shifts from the blank were 0.165 V off, where predicting no shift gives 0.166, though the three came out in the measured order. From the stack with no layer, which wasn't the check's zero, they were 0.05 V off. The measured values were interpolated or scaled from other doses, and the other elements and quantities are unchecked at this one. No measured shift was compared for Ce. No measured shift was compared for Yb.", "limits": "There is no silicon channel, gate metal or fixed charge, and the layer was put at the interface by hand. The potentials have no explicit long-range electrostatics. PET-MAD's energies favour large dipoles more than r²SCAN's do, so it probably exaggerates differences between layers. The slab's free faces can set its gap. The melt's height is fixed by an assumed volume for each oxide, which the added thickness mostly repeats.", "note": "This is one small glass. Its step scatters from glass to glass by 0.6 to 1.2 V, depending on the layer, so only the mean of many is a prediction. A state's shares are of its weight inside VASP's PAW spheres, and another division would give other shares.", "zero_of_the_shifts": "The blank only adds HfO₂ to HfO₂, which should shift nothing, yet its vacuum step lies 0.21 ± 0.05 V from that of the stack with no layer, for an unknown cause. So the zero of these shifts is unsure by about that much, and those from the blank were mostly more negative than the measured ones.", "threshold_shift_of_all_cells_V": {"mean": -0.228, "standard_error": 0.074, "cells": 122, "mean_from_the_stack_with_no_layer": -0.015}, "r2SCAN": {"vacuum_step_hafnia_less_silica_eV": -0.478, "slab_gap_eV": 0.296, "highest_filled_state_shares": {"Si": 0.0, "O": 0.91, "Hf": 0.06, "Yb": 0.01, "Ce": 0.01}, "lowest_empty_state_shares": {"Si": 0.0, "O": 0.01, "Hf": 0.0, "Yb": 0.0, "Ce": 0.99}, "threshold_shift_V": -0.533, "largest_force_left_eV_per_angstrom": 0.887, "dopants": {"Ce": {"effective_coordination_number": 4.29, "oxygen_bond_angstrom": 2.185, "share_of_its_oxygens_on_Si": 0.67, "share_of_its_oxygens_on_Hf": 0.44}, "Yb": {"effective_coordination_number": 5.62, "oxygen_bond_angstrom": 2.217, "share_of_its_oxygens_on_Si": 0.55, "share_of_its_oxygens_on_Hf": 0.55}}, "Si_O_Si_bridges": 41, "oxygens_on_one_Si": 14, "O_O_bonds": 0}, "structure_from_the_learned_potentials": {"cell_angstrom": [10.5, 10.5, 28.0], "elements": "Si O Si Si Si O O O O Si O O Si O O O O O Si O O Si O O Si Si O Si O Si O O O O Si O O Si O Si O O O Si Si O Si Si Si O Si O O O Si O O O O O O O O Si O O O O O Si O O Hf O Hf O O O O O O Hf O O O Hf Hf O Hf O O Hf Hf Hf O O Hf O Hf O O Hf Hf Hf O Hf O O O Hf O O Hf Hf Hf O O O O O O Hf O O Hf O O O O O O O O O O Hf O O Hf Hf O O O O Yb Ce Ce O O O O O O O Yb", "tags": "00001001110001000001110011011001110110111000011011000011100110111100100022121212221221212222211121112112212222112212212112211122222111111211111111111111111", "positions_angstrom": [[8.664, 9.329, 6.365], [10.185, 8.838, 6.304], [7.684, 6.596, 6.218], [7.259, 2.282, 8.644], [8.301, 9.808, 13.309], [2.057, 10.131, 6.286], [5.978, 1.662, 7.851], [2.758, 5.662, 11.774], [3.827, 10.197, 12.946], [2.752, 2.386, 9.286], [9.453, 3.037, 5.372], [3.985, 9.291, 7.762], [4.941, 5.082, 6.392], [10.248, 10.349, 9.873], [10.035, 4.465, 7.621], [1.264, 8.725, 8.35], [8.048, 9.364, 7.885], [1.68, 3.224, 8.418], [7.469, 8.053, 8.685], [6.44, 4.664, 14.674], [3.59, 7.288, 9.583], [6.351, 3.078, 15.058], [6.226, 5.941, 5.875], [8.746, 0.332, 5.755], [5.205, 4.406, 9.357], [3.845, 6.461, 10.986], [8.416, 2.32, 7.529], [9.166, 0.835, 10.646], [4.174, 3.179, 9.467], [5.539, 1.998, 6.305], [4.389, 0.881, 6.034], [0.216, 6.333, 12.91], [0.141, 7.95, 10.803], [7.856, 1.33, 9.783], [3.386, 0.126, 7.076], [2.11, 2.314, 10.758], [0.251, 5.06, 9.939], [2.026, 5.938, 6.239], [8.492, 0.138, 11.916], [3.663, 9.36, 11.578], [6.78, 3.768, 9.267], [6.88, 1.986, 5.382], [7.811, 8.13, 5.617], [4.512, 8.522, 9.063], [0.859, 4.606, 8.535], [9.976, 2.198, 10.964], [0.861, 2.356, 11.858], [1.22, 8.806, 6.729], [9.985, 4.858, 13.183], [5.152, 5.475, 10.579], [9.922, 4.499, 5.992], [8.8, 5.603, 5.596], [1.813, 5.718, 7.84], [5.887, 7.891, 8.544], [10.364, 7.881, 12.443], [0.552, 3.718, 12.729], [6.278, 7.13, 16.891], [4.932, 5.23, 7.995], [3.539, 5.602, 5.773], [2.221, 9.525, 10.769], [9.362, 10.362, 14.401], [0.9, 5.006, 5.475], [4.725, 9.546, 10.33], [0.87, 9.148, 9.92], [7.977, 7.646, 10.138], [8.868, 8.295, 12.891], [4.967, 3.49, 6.081], [1.839, 7.519, 5.986], [1.06, 8.617, 13.206], [8.409, 1.913, 5.958], [7.998, 6.759, 7.833], [3.024, 1.074, 8.319], [6.327, 5.171, 21.103], [7.438, 3.421, 20.812], [5.0, 10.491, 18.442], [10.16, 10.419, 20.615], [8.86, 5.229, 18.164], [7.769, 1.672, 22.626], [0.84, 5.255, 18.988], [4.96, 1.669, 22.578], [10.159, 3.414, 20.61], [3.662, 10.418, 22.201], [2.778, 8.491, 15.234], [2.19, 10.418, 20.809], [7.44, 10.423, 20.813], [2.282, 8.378, 17.123], [1.075, 1.668, 21.092], [8.733, 4.921, 12.096], [1.077, 8.668, 21.094], [2.518, 8.669, 22.624], [2.518, 1.671, 22.617], [8.915, 3.418, 22.199], [1.077, 5.167, 21.092], [10.06, 3.554, 18.494], [8.839, 2.581, 17.372], [0.631, 1.583, 15.519], [6.328, 8.673, 21.101], [5.855, 10.146, 16.582], [10.016, 6.9, 18.411], [7.81, 2.444, 14.743], [4.911, 10.421, 20.618], [5.045, 7.012, 18.45], [2.061, 5.151, 16.822], [8.914, 10.421, 22.201], [7.771, 5.17, 22.628], [2.102, 1.804, 16.988], [10.212, 1.669, 22.571], [4.961, 5.17, 22.577], [2.189, 6.918, 20.81], [6.324, 1.672, 21.102], [8.897, 8.622, 18.775], [3.808, 8.852, 18.344], [3.663, 6.918, 22.202], [3.66, 3.418, 22.201], [10.283, 10.219, 18.496], [10.158, 6.917, 20.611], [4.961, 8.668, 22.574], [3.231, 0.798, 15.568], [2.518, 5.168, 22.623], [6.777, 9.876, 13.869], [6.146, 1.633, 19.013], [8.917, 6.919, 22.202], [7.771, 8.675, 22.628], [0.679, 1.632, 18.862], [5.035, 3.245, 18.345], [8.797, 7.365, 16.566], [4.91, 6.919, 20.618], [10.213, 5.167, 22.567], [4.91, 3.419, 20.619], [2.19, 3.42, 20.806], [10.213, 8.664, 22.57], [6.111, 3.209, 16.685], [0.926, 8.561, 18.975], [6.27, 8.747, 18.953], [3.363, 3.608, 17.283], [4.989, 0.17, 14.642], [0.874, 6.909, 16.908], [7.439, 6.922, 20.818], [9.179, 1.459, 15.725], [7.532, 8.789, 17.255], [9.442, 4.887, 14.696], [8.825, 10.438, 17.072], [5.752, 5.122, 18.911], [5.314, 2.056, 14.367], [2.402, 6.858, 13.61], [8.706, 5.576, 10.172], [7.828, 5.436, 16.101], [1.121, 1.115, 12.783], [3.635, 1.399, 18.343], [3.995, 7.778, 12.062], [1.288, 10.195, 17.095], [3.372, 6.5, 17.591], [2.381, 5.362, 14.979], [0.873, 3.537, 17.009], [1.502, 10.409, 14.384]]}, "structure_after_r2SCAN": {"cell_angstrom": [10.5, 10.5, 28.0], "elements": "Si O Si Si Si O O O O Si O O Si O O O O O Si O O Si O O Si Si O Si O Si O O O O Si O O Si O Si O O O Si Si O Si Si Si O Si O O O Si O O O O O O O O Si O O O O O Si O O Hf O Hf O O O O O O Hf O O O Hf Hf O Hf O O Hf Hf Hf O O Hf O Hf O O Hf Hf Hf O Hf O O O Hf O O Hf Hf Hf O O O O O O Hf O O Hf O O O O O O O O O O Hf O O Hf Hf O O O O Yb Ce Ce O O O O O O O Yb", "tags": "00001001110001000001110011011001110110111000011011000011100110111100100022121212221221212222211121112112212222112212212112211122222111111211111111111111111", "positions_angstrom": [[8.664, 9.329, 6.365], [10.185, 8.838, 6.304], [7.684, 6.596, 6.218], [7.259, 2.282, 8.644], [8.228, 9.456, 13.199], [2.057, 10.131, 6.286], [5.978, 1.662, 7.851], [2.796, 5.643, 11.673], [3.896, 10.246, 12.781], [2.764, 2.373, 9.277], [9.453, 3.037, 5.372], [3.985, 9.291, 7.762], [4.941, 5.082, 6.392], [10.204, 10.243, 9.868], [10.035, 4.465, 7.621], [1.264, 8.725, 8.35], [8.048, 9.364, 7.885], [1.68, 3.224, 8.418], [7.469, 8.053, 8.685], [6.918, 4.428, 14.361], [3.589, 7.276, 9.53], [6.892, 2.823, 14.595], [6.226, 5.941, 5.875], [8.746, 0.332, 5.755], [5.224, 4.396, 9.348], [3.895, 6.449, 10.916], [8.416, 2.32, 7.529], [9.127, 0.728, 10.658], [4.17, 3.191, 9.485], [5.539, 1.998, 6.305], [4.389, 0.881, 6.034], [0.441, 6.172, 12.845], [0.262, 7.867, 10.822], [7.834, 1.288, 9.79], [3.386, 0.126, 7.076], [2.131, 2.17, 10.729], [0.235, 5.064, 9.938], [2.026, 5.938, 6.239], [8.575, -0.021, 11.969], [3.723, 9.342, 11.484], [6.793, 3.764, 9.256], [6.88, 1.986, 5.382], [7.811, 8.13, 5.617], [4.512, 8.522, 9.063], [0.859, 4.606, 8.535], [9.968, 2.086, 10.927], [0.869, 2.152, 11.794], [1.22, 8.806, 6.729], [10.213, 4.704, 13.124], [5.221, 5.491, 10.549], [9.922, 4.499, 5.992], [8.8, 5.603, 5.596], [1.813, 5.718, 7.84], [5.887, 7.891, 8.544], [10.559, 7.727, 12.465], [0.708, 3.525, 12.658], [6.936, 6.965, 16.416], [4.932, 5.23, 7.995], [3.539, 5.602, 5.773], [2.259, 9.501, 10.728], [8.867, 9.895, 14.622], [0.9, 5.006, 5.475], [4.783, 9.564, 10.269], [0.892, 9.111, 9.92], [8.012, 7.687, 10.143], [9.015, 8.042, 12.816], [4.967, 3.49, 6.081], [1.839, 7.519, 5.986], [1.19, 8.482, 13.3], [8.409, 1.913, 5.958], [7.998, 6.759, 7.833], [3.024, 1.074, 8.319], [7.12, 4.962, 20.636], [8.231, 3.212, 20.346], [5.733, 10.28, 18.033], [10.952, 10.21, 20.148], [9.555, 5.075, 17.962], [8.562, 1.463, 22.16], [1.594, 5.047, 18.494], [5.753, 1.459, 22.112], [10.952, 3.205, 20.144], [4.455, 10.209, 21.735], [3.484, 8.484, 14.921], [2.983, 10.208, 20.343], [8.233, 10.214, 20.347], [3.024, 8.178, 16.831], [1.868, 1.459, 20.625], [8.907, 4.824, 12.098], [1.87, 8.459, 20.628], [3.311, 8.46, 22.158], [3.31, 1.462, 22.151], [9.707, 3.209, 21.733], [1.869, 4.958, 20.626], [10.743, 3.408, 18.063], [9.366, 2.676, 16.882], [0.942, 1.234, 15.383], [7.12, 8.463, 20.634], [6.33, 9.968, 16.124], [10.721, 6.722, 17.93], [8.389, 2.314, 14.248], [5.704, 10.212, 20.152], [5.791, 6.852, 18.012], [2.764, 4.955, 16.515], [9.707, 10.212, 21.735], [8.564, 4.96, 22.162], [2.706, 1.653, 16.686], [11.005, 1.46, 22.105], [5.754, 4.961, 22.111], [2.982, 6.709, 20.344], [7.117, 1.462, 20.636], [9.669, 8.423, 18.26], [4.542, 8.63, 18.053], [4.456, 6.708, 21.736], [4.453, 3.209, 21.735], [10.998, 10.023, 18.088], [10.95, 6.708, 20.144], [5.753, 8.459, 22.108], [3.681, 0.878, 15.155], [3.31, 4.959, 22.157], [6.659, 9.29, 13.358], [6.869, 1.416, 18.569], [9.709, 6.71, 21.736], [8.563, 8.466, 22.162], [1.346, 1.464, 18.44], [5.716, 2.999, 17.945], [9.439, 7.074, 16.211], [5.702, 6.71, 20.152], [11.005, 4.958, 22.101], [5.702, 3.21, 20.153], [2.982, 3.211, 20.34], [11.005, 8.455, 22.104], [6.698, 2.876, 16.248], [1.672, 8.328, 18.539], [7.072, 8.569, 18.451], [3.988, 3.413, 17.033], [5.313, -0.096, 14.35], [1.609, 6.758, 16.407], [8.232, 6.713, 20.352], [9.513, 1.272, 15.473], [8.293, 8.62, 16.679], [9.836, 4.72, 14.67], [9.385, 10.443, 16.991], [6.53, 4.912, 18.343], [5.929, 1.703, 13.959], [2.674, 6.751, 13.581], [8.762, 5.666, 10.298], [8.209, 5.049, 16.036], [1.006, 0.855, 12.683], [4.337, 1.161, 17.897], [4.046, 7.765, 11.967], [2.035, 9.994, 16.728], [4.094, 6.322, 17.21], [3.095, 5.107, 14.658], [1.523, 3.349, 16.549], [2.041, 10.303, 14.167]]}, "run_times": ["melt and quench of 2 cells with the learned potential PET-MAD, 64 runs (155 atoms): 1,972 to 4,486 s each on 4 vCPUs (AMD EPYC, Intel Xeon).", "r²SCAN relaxation in VASP, 128 runs (155 atoms): 1,279 to 12,850 s each on 16 vCPUs (AMD EPYC, Intel Xeon).", "HSE06 single point in VASP, 4 runs (155 atoms): 1,274 to 2,523 s each on 16 vCPUs (AMD EPYC, Intel Xeon)."]}